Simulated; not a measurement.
{"formula": "Ba8Sr2Zn", "space_group": "Immm", "property": "electric field gradients and quadrupole couplings", "method": {"name": "r²SCAN", "program": "dft", "known_error": "In our tests on 74 crystals, none a known magnet or with a U, 83 quadrupole couplings lay typically 10% from the measured ones, but small ones can be far off, and in four salts with nearly degenerate d orbitals Fe's Mössbauer splittings were mostly 1.6 to 3 times too large."}, "notes": ["The gradients are for atoms at rest. Vzz is the tensor's principal value of largest size. A coupling is the size of eQVzz/h, for the isotope's tabulated quadrupole moment Q (Stone, IAEA, INDC(NDS)-0833, 2021). A site's number counts its element's sites in the structure's order.", "The gradients are those of the magnetic state, whose order, uneven filling of the orbitals or slight distortion can give a site a gradient or an asymmetry that the structure's symmetry forbids. Where it makes a site's atoms differ, the largest is given. An NQR line leaves out the hyperfine field of that order, which would split it.", "The remaining notes are on the crystal's structure and ground state.", "r²SCAN can give a metal moments that are too large, or that the real one lacks, and can choose the wrong order."], "caution": "Some of these results are doubtful; see the notes after them.", "structure": {"cell": {"a": 6.909, "b": 8.809, "c": 21.39}, "sites": [["Ba", "4g", 0, 0.2344, 0], ["Ba", "4i", 0, 0, 0.1945], ["Ba", "8l", 0, 0.2515, 0.3801], ["Sr", "4j", 0.5, 0, 0.3085], ["Zn", "2b", 0, 0.5, 0.5]], "relaxed_in": "r²SCAN", "starting_structure": "a calculated one from the Alexandria database"}, "values": {"sites": {"Ba1": {"Vzz_1e21_V_per_m2": -2.73, "asymmetry": 0.07, "isotope": "137Ba", "quadrupole_coupling_size_MHz": 15.6, "highest_NQR_line_MHz": 7.79}, "Ba2": {"Vzz_1e21_V_per_m2": 2.99, "asymmetry": 0.51, "isotope": "137Ba", "quadrupole_coupling_size_MHz": 17.0, "highest_NQR_line_MHz": 8.88}, "Ba3": {"Vzz_1e21_V_per_m2": -5.87, "asymmetry": 0.54, "isotope": "137Ba", "quadrupole_coupling_size_MHz": 33.5, "highest_NQR_line_MHz": 17.5}, "Sr": {"Vzz_1e21_V_per_m2": 2.88, "asymmetry": 0.69, "isotope": "87Sr", "quadrupole_coupling_size_MHz": 21.3, "highest_NQR_line_MHz": 3.4}, "Zn": {"Vzz_1e21_V_per_m2": -4.18, "asymmetry": 0.74, "Vzz_axis": "along a", "isotope": "67Zn", "quadrupole_coupling_size_MHz": 12.3, "highest_NQR_line_MHz": 3.4}}}, "ground_state": {"method": "r²SCAN", "program": "dft", "energy_above_hull_meV_per_atom": 36, "magnetic_order": "ferromagnetic", "kind_of_order_is_decided_in_this_method": false}, "notes_on_the_results": {"notes": ["At Ba1, Ba2, Ba3 and Sr, a coarser mesh of k-points may change the gradient by up to a quarter, or by 0.04 × 10²¹ V/m² where it is small.", "The remaining notes are on the crystal's structure and ground state.", "The crystal's relaxation began in space group C2/m with 11 atoms in the primitive cell, and ended within 0.03 Å of the higher symmetry of space group Immm.", "The magnetic order is undecided, since no order with opposed spins was tried."]}, "run_times": {"this_property": ["r²SCAN single point with electric field gradients, 2 runs (11 atoms, spin-polarised): 2.3 min (144 k-points) and 38 min (320 k-points) on 16 vCPUs (AMD EPYC)."]}}